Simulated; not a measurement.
{"formula": "Mg2P2O7", "space_group": "C2/m", "property": "surface energy and band edges", "of": {"face": "(1 1 -1)", "termination": "half a plane of O, with half a plane of O at 1.11 Å and P at 1.26 Å beneath it as cut"}, "method": {"name": "r²SCAN on a slab, with HSE06 for the band edges that are marked so", "program": "dft", "known_error": "In our tests on ten faces, ionisation energies were on average 0.4 eV off in HSE06 and 0.8 in r²SCAN, and up to 1.1 and 1.7 too low (MgO), and seven faces' affinities 0.3 and 0.4 eV off on average, and up to 0.9 and 1.2; the surface energy is untested."}, "notes": ["The band edges are the crystal's own, and leave out the face's states in the gap.", "The cut isn't flat, but goes round some atoms.", "The cut breaks 18.7 Mg–O (2.05 to 2.24 Å) bonds per nm², for the two new faces together.", "The slab is bare and stoichiometric. A learned potential (PET-OMat) chose its cut and starting positions, from which r²SCAN relaxed it, with its middle held. A reconstruction may have been missed.", "The remaining notes are on the crystal's structure and ground state.", "The gap in r²SCAN is typically 20 to 30% too narrow, by our tests."], "caution": "Some of these results are doubtful; see the notes after them.", "values": {"surface_energy_J_per_m2": 1.11, "ionisation_energy_eV": 9.26, "electron_affinity_eV": 2.92, "ionisation_energy_hse06_eV": 10.14, "electron_affinity_hse06_eV": 2.64, "gap_at_face_eV": 4.78, "filled_surface_states_above_valence_top_eV": 1.3, "empty_surface_states_below_conduction_bottom_eV": 0.25, "tensile_surface_stress_averaged_over_directions_N_per_m": 2.0, "outer_atoms_move_out_from_slab_middle_A": {"O": -0.55}}, "structure": {"cell": {"a": 6.462, "b": 8.288, "c": 4.507, "beta": 103.66}, "sites": [["Mg", "4g", 0, 0.3121, 0], ["P", "4i", 0.2198, 0, 0.4065], ["O", "2c", 0, 0, 0.5], ["O", "4i", 0.3811, 0, 0.7131], ["O", "8j", 0.2264, 0.1524, 0.2203]], "relaxed_in": "r²SCAN", "starting_structure": "a calculated one from the Materials Project", "slab": {"atoms": 55, "thickness_A": 18.3, "surface_cell": {"a": 5.25, "b": 6.41, "gamma": 107.6}}}, "ground_state": {"method": "r²SCAN", "program": "dft", "energy_above_hull_meV_per_atom": 0, "magnetic_order": "none"}, "notes_on_the_results": {"notes": ["The gap is wider than any in our tests, so the band edges may be off by more than in those."]}, "run_times": {"this_property": ["The learned potential PET-OMat, first guess at the structure, which DFT may not use (11 atoms): 8 s on 4 vCPUs (Intel Xeon).", "The learned potential PET-OMat, screening and relaxations of candidate slabs, 3 runs (at most 128 atoms): from 87 s (1 face) to 7.4 min (14 faces) on 16 vCPUs (Intel Xeon), summing to 12 min.", "r²SCAN relaxation in a fixed cell, 6 runs (cell with vacuum): from 16 s (33 atoms, 12 k-points, 5 steps) to 25 s (55 atoms, 12 k-points, 8 steps) on 16 vCPUs (AMD EPYC), summing to 2.0 min.", "r²SCAN single point, 5 runs (cell with vacuum): from 11 s (33 atoms, 20 k-points) to 18 s (55 atoms, 16 k-points) on 16 vCPUs (AMD EPYC), summing to 70 s.", "r²SCAN single point, 7 runs: from 9 s (11 atoms, 100 k-points) to 37 s (33 atoms, 20 k-points, cell with vacuum) on 4 vCPUs (AMD EPYC), summing to 2.1 min.", "r²SCAN single point with band energies, 3 runs (cell with vacuum): from 28 s (44 atoms, 20 k-points, bands at 38 k-points) to 42 s (55 atoms, 16 k-points, bands at 29 k-points) on 16 vCPUs (AMD EPYC), summing to 1.7 min.", "r²SCAN single point with band energies, 2 runs (11 atoms, bands at 1 k-point): 6 s (48 k-points) and 6 s (75 k-points) on 4 vCPUs (AMD EPYC).", "HSE06 single point with band energies (11 atoms, 48 k-points, bands at 2 k-points): 10 s on 16 vCPUs (AMD EPYC).", "HSE06 single point, 3 runs (33 atoms, cell with vacuum): from 73 s to 4.7 min (both of those: 6 k-points) on 16 vCPUs (AMD EPYC), summing to 8.2 min.", "Together these used 6.8 vCPU-hours.", "These runs were for 3 cuts of its faces together."]}}